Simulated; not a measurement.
{"formula": "AgVO2(IO3)2", "space_group": "Pccn", "property": "an insulator's quasiparticle gap, as photoemission measures it", "method": {"name": "G₀W₀, starting from the crystal as relaxed in r²SCAN", "program": "dft", "settings": {"start": "r²SCAN"}, "as_run": ["G₀W₀ from r²SCAN, by the DFT code, on the structure that r²SCAN relaxed in the DFT code, with the screening's full dependence on frequency and without spin–orbit coupling or phonons."], "by_quantity": ["band gap, least direct gap: G₀W₀ from r²SCAN"], "in_general": "One step of many-body perturbation theory corrects a starting functional's band edges for screened exchange and correlation. Excitons, phonons and spin–orbit coupling, which usually lower absorption edges, are left out. Started from r²SCAN it averaged 0.1 eV above 24 simple solids' measured gaps, and started from HSE06 0.3, scattering by 0.2. Those tests extrapolated the basis, where this calculation takes the DFT code's correction for it, and their errors needn't hold where compact d or f levels form a band edge. The DFT code calculates the quasiparticle levels. Our own scripts extrapolate them in k-points, apply the DFT code's correction for the incomplete basis, interpolate the corrections onto the crystal's denser bands, and for heavy atoms may estimate spin–orbit coupling from its effect in r²SCAN."}, "notes": ["G₀W₀ from r²SCAN, by the DFT code, on the structure that r²SCAN relaxed in the DFT code, with the screening's full dependence on frequency and without spin–orbit coupling or phonons."], "caution": "Some of these results are doubtful; see the notes after them.", "values": {"band_gap_by_G₀W₀_from_r²SCAN_in_eV": 3.27, "least_direct_gap_by_G₀W₀_from_r²SCAN_in_eV": 3.27, "excess_of_the_least_direct_gap_over_the_band_gap_by_G₀W₀_from_r²SCAN_in_eV": 0}, "structure": {"cell": {"a": 10.695, "b": 17.814, "c": 14.133}, "sites": [["Ag", "8e", 0.2381, 0.1403, 0.2413], ["Ag", "8e", 0.248, 0.1347, 0.0129], ["V", "8e", 0.2312, 0.6072, 0.2371], ["V", "8e", 0.2356, 0.612, 0.9928], ["I", "8e", -0.0022, 0.5121, 0.3775], ["I", "8e", 0.0093, 0.2155, 0.6234], ["I", "8e", 0.0185, 0.7064, 0.6239], ["I", "8e", 0.0432, 0.0179, 0.375], ["O", "8e", 0.069, 0.1197, 0.6214], ["O", "8e", 0.0813, 0.1013, 0.1203], ["O", "8e", 0.1004, 0.1347, 0.8806], ["O", "8e", 0.1092, 0.1109, 0.3804], ["O", "8e", 0.1057, 0.2442, 0.7253], ["O", "8e", 0.1088, 0.6635, 0.7229], ["O", "8e", 0.1068, 0.2499, 0.0267], ["O", "8e", 0.1065, 0.5316, 0.276], ["O", "8e", 0.1142, 0.5242, 0.4723], ["O", "8e", 0.1218, 0.6724, 0.528], ["O", "8e", 0.1233, 0.6685, 0.0211], ["O", "8e", 0.1324, 0.5203, 0.9779], ["O", "8e", 0.1384, 0.5135, 0.776], ["O", "8e", 0.1386, 0.6764, 0.2225], ["O", "8e", 0.2431, 0.6266, 0.8747], ["O", "8e", 0.2469, 0.5698, 0.1261]], "relaxed_in": "r²SCAN", "starting_structure": "a measured one from the Crystallography Open Database"}, "notes_on_the_results": {"notes": ["Band gap by G₀W₀: 3.27 eV, direct, at Γ. Other k-points, in another valley or along a flat band, lie so near an edge in energy that whether the gap is direct is too close to tell. Taken at face value, the valence band is about as high at the zone-boundary point k = (0.5, 0, 0) as at Γ, and the conduction band is 0.03 eV higher at the zone-boundary point k = (0.5, 0, 0) than at Γ. Here k is in the reciprocal axes of the conventional cell.", "In r²SCAN, G₀W₀'s two edge states lie 1.48 eV apart. With bare exact exchange in place of r²SCAN's exchange and correlation they would lie 14.0 eV apart, so screening takes back 10.7 eV. The quasiparticles' weights Z are 0.73 at the top and 0.71 at the bottom.", "Convergence: 2 k-points, with the screening and the empty bands cut off at 100 eV, give an unconverged 3.36 eV between the final edge states. Extrapolating the mesh, from 1 and 2 points, changes that by −0.02 eV. The DFT code's own correction for the incomplete basis, taken from two further runs on that finer mesh, one without it and one with it and with the program's own choice of bands and screening cutoff, changes those states' separation by −0.07 eV. An edge lies between the mesh's points, where the correction is interpolated. The numerical error is about ±0.25 eV, mostly from the basis. That error's share from the basis isn't measured for this crystal, but is taken as 40% of the correction, and at least 0.25 eV.", "G₀W₀ more than doubles r²SCAN's gap, so it depends more than usual on that start. In our tests on 14 such crystals (with an extrapolated basis), a start from HSE06 gave 0.1 to 1.3 eV more, with a median of 0.45. The compact d levels of Ag and V converge very slowly with the basis in GW, so where they form a band edge, the gap rests on the DFT code's correction for that basis, and may be off by a few tenths of an eV. But its accuracy isn't established for V, where the error may be larger. Spin–orbit coupling narrows r²SCAN's gap by 0.05 eV, and with its effect on each edge G₀W₀ would give about 3.22 eV."], "on_the_method": {"caveats": ["The compact d levels of Ag and V converge very slowly with the basis in GW, so where they form a band edge, the gap rests on the DFT code's correction for that basis, and may be off by a few tenths of an eV. But its accuracy isn't established for V, where the error may be larger.", "An edge lies between the mesh's points, where the correction is interpolated. The numerical error is about ±0.25 eV, mostly from the basis. That error's share from the basis isn't measured for this crystal, but is taken as 40% of the correction, and at least 0.25 eV.", "G₀W₀ more than doubles r²SCAN's gap, so it depends more than usual on that start. In our tests on 14 such crystals (with an extrapolated basis), a start from HSE06 gave 0.1 to 1.3 eV more, with a median of 0.45."], "uncertainty_of_the_calculation": {"band gap": "0.25 eV"}}}, "run_times": {"this_calculation": ["G₀W₀@r²SCAN quasiparticle energies with their ground state, 2 runs (192 atoms, 7,026 bands, 100 eV screening cutoff): 6.2 min (1 k-point) and 14 min (2 k-points) on 60 vCPUs (AMD EPYC).", "G₀W₀@r²SCAN quasiparticle energies without the basis correction, with their ground state (192 atoms, 2 k-points, 7,026 bands, 100 eV screening cutoff): 6.5 min on 60 vCPUs (Intel Xeon).", "G₀W₀@r²SCAN quasiparticle energies with the basis correction, with their ground state (192 atoms, 2 k-points, 4,379 bands, 101 eV screening cutoff): 5.0 min on 60 vCPUs (Intel Xeon).", "r²SCAN+SOC single point with band energies (192 atoms, 4 k-points, with a search for the band edges over many further k-points): 24 min on 16 vCPUs (Intel Xeon).", "r²SCAN single point with band energies (192 atoms, 4 k-points, bands at 1 k-point): 54 s on 16 vCPUs (AMD EPYC).", "Together these used 38 vCPU-hours."]}}